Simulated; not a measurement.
{"formula": "PtBi2", "space_group": "Pa-3", "property": "dilute substitutional solute", "of": {"solute": "Mn"}, "method": {"name": "r²SCAN+rVV10 supercell, relaxed in a fixed cell and corrected for its strain", "program": "dft", "known_error": "In pure non-magnetic metals, plain r²SCAN missed 22 measured heats of solution by 0.13 eV on average and up to 0.5, 32 changes of volume by 0.6 Å³ and up to 3.8, with transition metals' the worst, and 18 bindings with a vacancy by 0.07 eV and up to 0.2, and all three heats at saturation were 0.3 to 0.7 eV too high; no compound was checked."}, "notes": ["One atom of Mn took the place of one of Pt or Bi in a supercell of 48 atoms that repeats every 11.7 Å, and the atoms were relaxed in the fixed cell. Each of two unlike sites was calculated.", "The values leave out spin–orbit coupling.", "The remaining notes are on the crystal's structure and ground state.", "A real form can lie above another if it is made at high pressure or temperature. DFT can also misrank two forms, as r²SCAN puts rutile above anatase, and hcp Co above bcc."], "structure": {"cell": {"a": 6.734}, "sites": [["Pt", "4a", 0, 0, 0], ["Bi", "8c", 0.3709, 0.3709, 0.3709]], "relaxed_in": "r²SCAN+rVV10", "starting_structure": "a measured one from the Crystallography Open Database"}, "values": {"replaces": "Pt", "heat_of_solution_from_its_element_eV": 0.39, "chemical_potential_of_the_replaced_atom_for_that_heat_from_its_element_eV": -0.8, "heat_of_solution_at_saturation_eV": 1.1, "change_of_volume_Å3_per_solute_atom": 3.0, "solute_moment_μB": 3.8}, "ground_state": {"method": "r²SCAN+rVV10", "program": "dft", "energy_above_hull_meV_per_atom": 7, "magnetic_order": "none"}, "notes_on_the_results": {"notes": ["Its heat of solution on Pt is 0.39 eV, counted from antiferromagnetic δ-Mn (space group Im-3m, lower in r²SCAN+rVV10 than its usual form). That is for the growth of the host that favours the solute most, with a chemical potential, counted from the element at 0 K, of −0.80 eV for Pt, in equilibrium with elemental Bi. The heat would be 0.74 eV on Bi, in the growth that favours each. So those differences needn't be site preferences. The Mn prefers the site of Pt to that of Bi by 0.61 eV where the host is grown poorest in Pt, and the site of Bi to that of Pt by 0.18 eV where it is poorest in Bi. At saturation the heat on Pt is 1.10 eV, with chemical potentials, counted from the elements at 0 K, of −0.71 eV for Mn and −0.80 eV for Pt, in equilibrium with elemental Bi and solid MnPt from the Materials Project. The higher the heat at saturation, the less dissolves.", "With the Mn on Pt, relaxing moves the nearest atoms: 6 Bi by 0.02 Å outwards. The Mn stays on the site, and as nearest neighbours has 6 Bi at 2.81 Å. By the cell's stress and the host's bulk modulus, each atom of Mn would swell the crystal by 3.0 Å³, or 12% of a mean atom's volume. The Mn has a moment of 3.76 μB. A real solute's may fluctuate or be screened, which this calculation can't show, and its size and heat depend on it. The cell has a net moment of 3.32 μB, along the solute's.", "On Bi the Mn would change the volume by −7.4 Å³, has a moment of 4.25 μB, and has 3 Pt at 2.69 Å and 1 Bi at 2.93 Å.", "No site between the atoms was calculated. Each cell was relaxed again after the Mn had been pushed 0.3 Å off its place, so that no symmetry could hold it. That gained no more than 0.02 eV. A lower form may still have been missed. Zero-point motion and the entropy of vibrations are left out.", "The remaining notes are on the crystal's structure and ground state.", "The crystal lies 7 meV per atom above another structure of this formula, one from the Materials Project in space group Pbca.", "Spin–orbit coupling takes the ground state's density of states at the Fermi level from 0.27 to 0.20 per eV per atom."]}, "run_times": {"this_property": ["Choice of a supercell: 2 s on 16 vCPUs (AMD EPYC).", "r²SCAN+rVV10 single point, 7 runs: from 7 s (12 atoms, 500 k-points) to 3.0 min (48 atoms, 5×5×5 k-mesh, spin-polarised) on 16 vCPUs, summing to 8.1 min.", "r²SCAN+rVV10 relaxation in a fixed cell, 8 runs (48 atoms, 3×3×3 k-mesh): from 32 s (5 steps) to 3.3 min (spin-polarised, 5 steps) on 16 vCPUs, summing to 13 min.", "Together these used 5.6 vCPU-hours.", "Its runs, timed or not, include those on the perfect crystal, but not any shared ones behind its elements' energies and its competing phases."]}}